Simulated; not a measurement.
{"material": "ZrO2 with Al on 6.25% of the cation sites and compensating vacancies on 1.56% of the O sites, as a (001) film at -1% biaxial strain", "series": ["Fluorite oxides with 2 Al on cation sites and 1 anion vacancy, in a cell of 32 formula units, as a (001) film at -1% strain: the host changes", "ZrO2 with 2 Al on cation sites and 1 anion vacancy, in a cell of 32 formula units, as a (001) film: the strain changes", "ZrO2 with 2 X on cation sites and 1 anion vacancy, in a cell of 32 formula units, as a (001) film at -1% strain: the element X changes"], "method": "Plane-wave PAW DFT in our DFT code, with static nuclei, in a neutral periodic cell of 32 formula units, Zr30Al2O63. Structures were searched with the learned potential PET-MAD, which also proposed the steps, and relaxed on r²SCAN+rVV10's forces at the k-point (¼, ¼, ¼). Values in r²SCAN, PBEsol and LDA are each relaxed again in that functional, on its own lattice, and HSE06's are single points on the r²SCAN+rVV10 structures. Energies, gaps and charges are taken on four k-points that include Γ, after a search for lower electronic states, which also tries spin in the main method, and in the others if the gap is narrow. A gap is between the last filled and the first empty level there, a defect's included. The smooth cutoff is centred at 570 eV, or 510 eV in HSE06. The film is a bulk cell with no surfaces, whose plane is held at this strain from the same composition's stress-free polar phase (positive is tensile). It can stretch and shear out of that plane. The polar phase's long axis is a, its polar and spacer layers alternate along b, and its polar axis is c. Space groups are those of the pure oxides. Each phase was tested for a plateau by relaxing its atoms further, towards 0.001 eV/Å, and then its cell if they moved, and any fall of over 0.5 meV per formula unit was kept. The cations are in one fixed quasi-random arrangement. Coordinations are Hoppe's effective ones, with their weighted bond lengths. PET-MAD tried each compensating vacancy or guest anion on each site in turn, separately in each stress-free phase. The search for the tetragonal phase leans against forms in which Hf and Zr lose their eighth bond, and of two searches for a sevenfold phase, one that keeps it whole is preferred to one that half collapses. Each rival phase is clamped to the same plane, in the lowest of the orientations that fit it best. The polar phase has the film's named orientation, and is listed again in its own lowest one, which is the fair match for its rivals. Lattices are in the first one's axes. The orientations that are tried follow the pure phase's shape and symmetry, so with dopants or vacancies an untried one can lie lower. The other methods keep the main one's orientations, which needn't be their lowest, as the functionals differ in how far they favour a denser one. A phase that wasn't found may last in an orientation that fits less well. Two cells' levels are lined up by the mean electrostatic potential at their O atoms. There is no vibrational, surface or interface energy.", "known_errors": ["The checks against measurements give mean differences, for r²SCAN+rVV10 unless another method is named. Our marks were set beforehand. A value's is in brackets, and changes between compositions or stresses have to be within 50% of their size, with 80% going the right way.", "The polar phase's lattice constants, against measured ones of HfO2 with Ce, Y or Zr and of ZrO2: 0.6% off on 16 values (mark 1%). This met our marks.", "The HSE06 gap, against a film of Hf0.5Zr0.5O2: 6% too high on 1 value (mark 10%). This met our marks.", "The tetragonal phase's energy over the monoclinic's at 0 K, against the heats of that change in hot HfO2 and ZrO2: 28% too high on 2 values (mark 30%); the change is 98% off. This missed our marks.", "Whether the dopants with which one lab found a high remanent polarisation (Y, La, Sr, Ba, Nd, Sm and Er) favour polar over monoclinic HfO2, at 6.25%, more than those with a low one (Al, Ga, In, Mg, Co and Ni): 42 of 42 pairs go the right way. This met our marks. The order within either group wasn't tested.", "Which way HfO2's phases move with more Y, Sr, Ba, Mg or Ce, against experiment: 5 of 6 go the right way. This met our marks. The wrong one is Mg's.", "Other dopants weren't checked, nor the effects of vacancies or strain.", "VASP's r²SCAN+rVV10 differs by 6% on 23 energies (of 36 meV per formula unit on average).", "In undoped crystals, on 33 energies (of 47 meV per formula unit on average), the differences from the RPA are 6% for r²SCAN+rVV10, 33% for r²SCAN, 13% for PBEsol, 35% for LDA and 50% for HSE06.", "A doped cell's stress-free phases are searched twice, the second time harder. So a lower form may remain.", "Another quasi-random arrangement of the dopants changed 84 energies between phases by 24% on average, and 28 meV per formula unit at most."], "energy_over_the_polar_phase_meV_per_formula_unit": {"monoclinic (P2₁/c)": {"r²SCAN+rVV10": -17.4, "r²SCAN": -31.6, "PBEsol": -34.3, "LDA": -19.8, "HSE06": -43.1, "methods_agree_on_the_sign": "yes"}, "antipolar orthorhombic (Pbca)": {"r²SCAN+rVV10": 1.5, "r²SCAN": 5.6, "PBEsol": 2.2, "LDA": 1.4, "HSE06": 8.2, "methods_agree_on_the_sign": "too close to tell"}, "tetragonal (P4₂/nmc)": {"r²SCAN+rVV10": -3.9, "r²SCAN": -0.7, "PBEsol": -2.0, "LDA": -15.0, "HSE06": 0.0, "methods_agree_on_the_sign": "too close to tell"}, "best-oriented polar": {"r²SCAN+rVV10": 0.0, "r²SCAN": 0.0, "PBEsol": 0.0, "LDA": 0.0, "HSE06": 0.0, "methods_agree_on_the_sign": "too close to tell"}}, "lowest_of_these": {"r²SCAN+rVV10": "monoclinic", "r²SCAN": "monoclinic", "PBEsol": "monoclinic", "LDA": "monoclinic", "HSE06": "monoclinic"}, "changes": {"from": "ZrO2 with Al on 6.25% of the cation sites and compensating vacancies on 1.56% of the O sites, as a (001) film at 0% biaxial strain", "the monoclinic (P2₁/c) phase's energy over that of the polar phase in the film's named orientation, in meV per formula unit": {"r²SCAN+rVV10": 0.8, "r²SCAN": -0.6, "PBEsol": 2.2, "LDA": 4.0, "HSE06": 0.4, "methods_agree_on_the_sign": "too close to tell"}, "the antipolar orthorhombic (Pbca) phase's energy over that of the polar phase in the film's named orientation, in meV per formula unit": {"r²SCAN+rVV10": -7.6, "r²SCAN": -9.1, "PBEsol": -6.2, "LDA": -4.7, "HSE06": -9.0, "methods_agree_on_the_sign": "yes"}, "the tetragonal (P4₂/nmc) phase's energy over that of the polar phase in the film's named orientation, in meV per formula unit": {"r²SCAN+rVV10": -3.4, "r²SCAN": -1.8, "PBEsol": -3.9, "LDA": -8.1, "HSE06": -2.8, "methods_agree_on_the_sign": "too close to tell"}, "the best-oriented polar phase's energy over that of the polar phase in the film's named orientation, in meV per formula unit": {"r²SCAN+rVV10": 0.0, "r²SCAN": 0.0, "PBEsol": 0.0, "LDA": 0.0, "HSE06": 0.0, "methods_agree_on_the_sign": "too close to tell"}, "the polar phase's gap, in eV": {"r²SCAN+rVV10": 0.03, "r²SCAN": 0.03, "PBEsol": 0.03, "LDA": 0.01, "HSE06": 0.04, "methods_agree_on_the_sign": "too close to tell"}, "the polar phase's last filled and first empty levels, in eV": {"HSE06": [0.04, 0.08]}}, "phases": {"polar orthorhombic (Pca2₁)": {"search": "PET-MAD relaxed 17 starts, of which 17 kept this phase, and r²SCAN+rVV10 refined 1.", "r²SCAN+rVV10": {"a_b_c_A": [5.204, 4.993, 5.099], "angles_deg": [90.4, 90.4, 90.0], "volume_per_cation_site_A3": 33.13, "by_element": {"Al": {"coordination": 5.0, "bond_A": 1.899, "bader_charge_e": 2.6}, "Zr": {"coordination": 6.6, "bond_A": 2.132, "bader_charge_e": 2.69}, "O": {"coordination": 3.3, "bond_A": 2.114, "bader_charge_e": -1.36}}, "mean_anion_shifts_from_fluorite_A": {"tetragonal_along_a": 0.341, "polar_along_c": 0.236, "antipolar_along_c": 0.238}, "mean_stress_in_the_plane_GPa": -4.2, "rms_shift_from_the_pure_phase_A": 0.17}, "r²SCAN": {"a_b_c_A": [5.223, 5.004, 5.112], "angles_deg": [90.5, 90.3, 90.0]}, "PBEsol": {"a_b_c_A": [5.188, 4.983, 5.088], "angles_deg": [90.5, 90.5, 90.0]}, "LDA": {"a_b_c_A": [5.138, 4.95, 5.052], "angles_deg": [90.5, 90.6, 90.0]}, "gap_eV": {"r²SCAN+rVV10": 4.07, "r²SCAN": 4.09, "PBEsol": 3.61, "LDA": 3.61, "HSE06": 5.19}, "lowest_sites_found": [{"what": "anion vacancy", "bonded_sites": ["Al", "Zr", "Zr"], "nearest_dopant_A": 2.1}]}, "monoclinic (P2₁/c)": {"search": "PET-MAD relaxed 20 starts, of which 20 kept this phase, and r²SCAN+rVV10 refined 4.", "r²SCAN+rVV10": {"a_b_c_A": [5.204, 4.993, 5.321], "angles_deg": [98.2, 90.5, 90.0], "volume_per_cation_site_A3": 34.21, "by_element": {"Al": {"coordination": 5.2, "bond_A": 1.918, "bader_charge_e": 2.59}, "Zr": {"coordination": 6.5, "bond_A": 2.125, "bader_charge_e": 2.67}, "O": {"coordination": 3.3, "bond_A": 2.111, "bader_charge_e": -1.36}}, "mean_stress_in_the_plane_GPa": -4.1}, "r²SCAN": {"a_b_c_A": [5.223, 5.004, 5.348], "angles_deg": [98.4, 90.5, 90.0]}, "PBEsol": {"a_b_c_A": [5.188, 4.983, 5.323], "angles_deg": [98.5, 90.4, 90.0]}, "LDA": {"a_b_c_A": [5.138, 4.95, 5.272], "angles_deg": [98.4, 90.3, 90.0]}, "gap_eV": {"r²SCAN+rVV10": 4.13, "r²SCAN": 4.14, "PBEsol": 3.58, "LDA": 3.57, "HSE06": 5.21}, "last_filled_and_first_empty_levels'_shifts_from_the_polar_phase_eV": {"HSE06": [-0.07, -0.04]}, "lowest_sites_found": [{"what": "anion vacancy", "bonded_sites": ["Al", "Zr", "Zr"], "nearest_dopant_A": 2.0}]}, "antipolar orthorhombic (Pbca)": {"search": "PET-MAD relaxed 19 starts, of which 19 kept this phase, and r²SCAN+rVV10 refined 4.", "r²SCAN+rVV10": {"a_b_c_A": [5.204, 4.993, 5.095], "angles_deg": [89.3, 90.0, 90.0], "volume_per_cation_site_A3": 33.1, "by_element": {"Al": {"coordination": 4.8, "bond_A": 1.898, "bader_charge_e": 2.59}, "Zr": {"coordination": 6.7, "bond_A": 2.14, "bader_charge_e": 2.69}, "O": {"coordination": 3.3, "bond_A": 2.119, "bader_charge_e": -1.36}}, "mean_stress_in_the_plane_GPa": -2.3}, "r²SCAN": {"a_b_c_A": [5.223, 5.004, 5.106], "angles_deg": [89.3, 90.0, 90.0]}, "PBEsol": {"a_b_c_A": [5.188, 4.983, 5.085], "angles_deg": [89.3, 89.9, 90.0]}, "LDA": {"a_b_c_A": [5.138, 4.95, 5.049], "angles_deg": [89.3, 89.9, 90.0]}, "gap_eV": {"r²SCAN+rVV10": 4.19, "r²SCAN": 4.19, "PBEsol": 3.68, "LDA": 3.69, "HSE06": 5.32}, "last_filled_and_first_empty_levels'_shifts_from_the_polar_phase_eV": {"HSE06": [-0.07, 0.07]}, "lowest_sites_found": [{"what": "anion vacancy", "bonded_sites": ["Al", "Zr", "Zr"], "nearest_dopant_A": 2.1}]}, "tetragonal (P4₂/nmc)": {"search": "PET-MAD relaxed 18 starts, of which 18 kept this phase, and r²SCAN+rVV10 refined 1.", "r²SCAN+rVV10": {"a_b_c_A": [5.204, 4.993, 5.086], "angles_deg": [89.5, 88.7, 90.0], "volume_per_cation_site_A3": 33.03, "by_element": {"Al": {"coordination": 4.0, "bond_A": 1.816, "bader_charge_e": 2.59}, "Zr": {"coordination": 6.5, "bond_A": 2.139, "bader_charge_e": 2.69}, "O": {"coordination": 3.1, "bond_A": 2.111, "bader_charge_e": -1.36}}, "mean_stress_in_the_plane_GPa": -3.1, "rms_shift_from_the_pure_phase_A": 0.17, "share_of_Hf_and_Zr_with_eight_bonds_of_those_that_vacancies_allow": 0.88}, "r²SCAN": {"a_b_c_A": [5.223, 5.004, 5.1], "angles_deg": [89.5, 88.4, 90.0]}, "PBEsol": {"a_b_c_A": [5.188, 4.983, 5.075], "angles_deg": [89.5, 88.6, 90.0]}, "LDA": {"a_b_c_A": [5.138, 4.95, 5.031], "angles_deg": [89.6, 88.9, 90.0]}, "gap_eV": {"r²SCAN+rVV10": 4.32, "r²SCAN": 4.33, "PBEsol": 3.88, "LDA": 3.91, "HSE06": 5.44}, "last_filled_and_first_empty_levels'_shifts_from_the_polar_phase_eV": {"HSE06": [-0.18, 0.08]}, "lowest_sites_found": [{"what": "anion vacancy", "bonded_sites": ["Al", "Zr", "Zr", "Zr"], "nearest_dopant_A": 2.4}]}, "best-oriented polar": {"search": "PET-MAD relaxed 20 starts, of which 20 kept this phase, and r²SCAN+rVV10 refined 3.", "r²SCAN+rVV10": {"a_b_c_A": [5.204, 4.993, 5.1], "angles_deg": [90.5, 90.4, 90.0], "volume_per_cation_site_A3": 33.13, "by_element": {"Al": {"coordination": 5.0, "bond_A": 1.899, "bader_charge_e": 2.6}, "Zr": {"coordination": 6.6, "bond_A": 2.132, "bader_charge_e": 2.69}, "O": {"coordination": 3.3, "bond_A": 2.114, "bader_charge_e": -1.36}}, "mean_stress_in_the_plane_GPa": -4.2}, "r²SCAN": {"a_b_c_A": [5.223, 5.004, 5.112], "angles_deg": [90.5, 90.3, 90.0]}, "PBEsol": {"a_b_c_A": [5.188, 4.983, 5.088], "angles_deg": [90.5, 90.5, 90.0]}, "LDA": {"a_b_c_A": [5.138, 4.95, 5.052], "angles_deg": [90.5, 90.6, 90.0]}, "gap_eV": {"r²SCAN+rVV10": 4.07, "r²SCAN": 4.09, "PBEsol": 3.61, "LDA": 3.61, "HSE06": 5.19}, "last_filled_and_first_empty_levels'_shifts_from_the_polar_phase_eV": {"HSE06": [0.0, 0.0]}}, "non-polar orthorhombic (Pbcn)": {"not_found": "It wasn't found without stress, so it wasn't tried as a film."}}, "r²SCAN+rVV10_structure_of_the_polar_phase": {"cell_A": [[10.408, 0.0, 0.0], [0.0, 9.987, 0.0], [-0.076, -0.08, 10.198]], "fractional_positions": {"Al": "0.9990 0.0044 0.0051; 0.2170 0.4940 0.2689", "Zr": "0.0142 0.0060 0.5024; 0.9874 0.2380 0.2472; 0.9874 0.2333 0.7602; 0.0222 0.5092 0.0065; 0.0115 0.5034 0.5020; 0.0009 0.7500 0.2504; 0.9828 0.7451 0.7499; 0.2339 0.0102 0.2425; 0.2450 0.0080 0.7474; 0.2633 0.2541 0.0150; 0.2639 0.2404 0.4999; 0.2325 0.5100 0.7460; 0.2695 0.7312 0.0146; 0.2615 0.7313 0.4851; 0.5078 0.0118 0.9969; 0.5139 0.0075 0.4959; 0.4851 0.2513 0.2513; 0.4828 0.2473 0.7513; 0.5234 0.5126 0.9948; 0.5134 0.5082 0.4935; 0.4917 0.7427 0.2485; 0.4776 0.7416 0.7416; 0.7353 0.0102 0.2444; 0.7317 0.0081 0.7496; 0.7645 0.2419 0.9987; 0.7660 0.2399 0.5002; 0.7427 0.5085 0.2489; 0.7357 0.5109 0.7463; 0.7726 0.7484 0.9994; 0.7639 0.7404 0.4959", "O": "0.1349 0.1478 0.1314; 0.1156 0.1363 0.3800; 0.1377 0.1440 0.6330; 0.1040 0.0898 0.8865; 0.0721 0.4060 0.1829; 0.1826 0.4041 0.4269; 0.0652 0.4057 0.6810; 0.1812 0.4062 0.9191; 0.1569 0.6244 0.1389; 0.1123 0.6284 0.3740; 0.1314 0.6435 0.6246; 0.1194 0.6588 0.8839; 0.0878 0.8932 0.1221; 0.1652 0.8870 0.3920; 0.0755 0.9044 0.6737; 0.3854 0.1157 0.1273; 0.3635 0.1008 0.3760; 0.3846 0.1049 0.6281; 0.3546 0.1227 0.8780; 0.3170 0.3603 0.1865; 0.4357 0.3333 0.4350; 0.3173 0.3441 0.6765; 0.4345 0.3463 0.9324; 0.4064 0.6262 0.1091; 0.3575 0.5948 0.3568; 0.3802 0.6045 0.6160; 0.3676 0.6088 0.8697; 0.3306 0.8521 0.1693; 0.4280 0.8359 0.4234; 0.3151 0.8425 0.6577; 0.3848 0.8695 0.9024; 0.6339 0.1459 0.1232; 0.6159 0.1434 0.3732; 0.6332 0.1440 0.6246; 0.6072 0.1430 0.8755; 0.5721 0.4126 0.1767; 0.6839 0.4083 0.4280; 0.5669 0.4128 0.6780; 0.6893 0.4116 0.9242; 0.6506 0.6440 0.1242; 0.6167 0.6406 0.3724; 0.6299 0.6462 0.6210; 0.6162 0.6517 0.8716; 0.5725 0.9066 0.1661; 0.6770 0.9049 0.4192; 0.5645 0.9081 0.6737; 0.6695 0.9061 0.9243; 0.8909 0.0970 0.1159; 0.8659 0.1023 0.3733; 0.8861 0.1037 0.6253; 0.8537 0.1142 0.8709; 0.8207 0.3372 0.1781; 0.9325 0.3364 0.4273; 0.8203 0.3394 0.6807; 0.9412 0.3372 0.9363; 0.8992 0.6128 0.1280; 0.8677 0.6064 0.3760; 0.8810 0.6059 0.6258; 0.8698 0.6094 0.8775; 0.8294 0.8448 0.1786; 0.9306 0.8411 0.4259; 0.8175 0.8429 0.6725; 0.9306 0.8609 0.9189"}}, "run_times": ["one phase's search with PET-MAD, and its r²SCAN+rVV10 relaxations in our DFT code, 10 runs (95 atoms): 533 to 2,902 s each on 4 vCPUs (AMD EPYC).", "tighter r²SCAN+rVV10 relaxations of the phases in our DFT code, 6 runs (95 atoms): 43 to 117 s each on 8 vCPUs (AMD EPYC, Intel Xeon).", "one phase's r²SCAN+rVV10 relaxations in our DFT code as a clamped film, with starts and steps from PET-MAD, 5 runs (95 atoms): 210 to 354 s each on 8 vCPUs (Intel Xeon).", "r²SCAN+rVV10 single points in our DFT code, with a search for lower electronic states and Bader charges (95 atoms): 1,773 s on 8 vCPUs (Intel Xeon).", "the phases, bands and saddle relaxed again in r²SCAN, in our DFT code, with steps from PET-MAD (95 atoms): 1,601 s on 8 vCPUs (Intel Xeon).", "tighter r²SCAN relaxations of the phases in our DFT code (95 atoms): 795 s on 8 vCPUs (Intel Xeon).", "r²SCAN single points in our DFT code, with a search for lower electronic states (95 atoms): 1,137 s on 8 vCPUs (AMD EPYC).", "the phases, bands and saddle relaxed again in PBEsol, in our DFT code, with steps from PET-MAD (95 atoms): 1,457 s on 8 vCPUs (Intel Xeon).", "tighter PBEsol relaxations of the phases in our DFT code (95 atoms): 157 s on 8 vCPUs (AMD EPYC).", "PBEsol single points in our DFT code, with a search for lower electronic states (95 atoms): 93 s on 8 vCPUs (AMD EPYC).", "the phases, bands and saddle relaxed again in LDA, in our DFT code, with steps from PET-MAD (95 atoms): 685 s on 8 vCPUs (AMD EPYC).", "tighter LDA relaxations of the phases in our DFT code (95 atoms): 116 s on 8 vCPUs (AMD EPYC).", "LDA single points in our DFT code, with a search for lower electronic states (95 atoms): 153 s on 8 vCPUs (Intel Xeon).", "HSE06 single points in our DFT code, with a search for lower electronic states (95 atoms): 1,908 s on 16 vCPUs (Intel Xeon).", "HSE06 single points in our DFT code, with a search for lower electronic states (95 atoms): 12 s on one H100."]}